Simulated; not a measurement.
{"material": "amorphous SiO₂/largely crystalline HfO₂ with an oxide layer of 50% In and 50% Ti", "family": "dipole layers between amorphous silica and largely crystalline hafnia", "design": {"dopant": "In", "codopant": "Ti", "share": 50}, "added_cations_1e14_per_cm2": {"In": 3.63, "Ti": 3.63}, "method": "Learned potentials made this structure. NEP89 quenched the two films, and PET-MAD relaxed them, and then, with every mass set to 25 u, melted the middle of the stack at 5000 K, held it at 3200 K for 4.5 ps, cooled it to 1400 K in 9 ps and then to 100 K, and relaxed it. r²SCAN at 500 eV (PAW, Γ point, dipole correction) then relaxed it for up to 12 steps, towards 0.12 eV/Å. Atoms tagged 0 stayed where the potentials put them, and those tagged 2 moved as one body. The undoped stacks' and crystalline oxides' values were calculated beforehand in the DFT code, with the same PAW files. A threshold shift is the vacuum step of a blank, which is the same stack with a layer of HfO₂, less this stack's.", "check_against_measurements": "This method missed its check: for six elements, differences between mean shifts were 0.32 V off, where 0.25 was allowed and predicting no change gives 0.44. That supports a large change's direction, and not its size. The other quantities are unchecked. No measured shift was compared for In. Measured with Ti alone, in other stacks: about +0.25 V for 1 nm of its oxide (Maeng et al., Applied Physics Letters 96, 082905, 2010).", "limits": "There is no silicon channel, gate metal or fixed charge, and the layer was put at the interface by hand. The potentials have no explicit long-range electrostatics. PET-MAD's energies favour large dipoles more than r²SCAN's do, so it probably exaggerates differences between layers. The slab's free faces can set its gap. The melt's height is fixed by an assumed volume for each oxide, which the added thickness mostly repeats.", "note": "This is one small glass. Its step scatters from glass to glass by 0.6 to 1.2 V, depending on the layer, so only the mean of many is a prediction. A state's shares are as the DFT code divides it among the atoms, and another division would give other shares.", "zero_of_the_shifts": "The blank only adds HfO₂ to HfO₂, which should shift nothing, yet its vacuum step lies 0.26 ± 0.05 V from that of the stack with no layer, for an unknown cause. So the zero of these shifts is unsure by about that much, and those from the blank were mostly more negative than the measured ones. This layer's mean shift is negative from the blank and positive from the stack with no layer, so the calculation doesn't show which way it moves a threshold.", "threshold_shift_of_all_cells_V": {"mean": -0.048, "standard_error": 0.059, "cells": 126, "mean_from_the_stack_with_no_layer": 0.223}, "r2SCAN": {"vacuum_step_hafnia_less_silica_eV": -0.916, "slab_gap_eV": 3.324, "highest_filled_state_shares": {"O": 0.94, "Si": 0.0, "Hf": 0.05, "Ti": 0.0, "In": 0.0}, "lowest_empty_state_shares": {"O": 0.39, "Si": 0.04, "Hf": 0.02, "Ti": 0.29, "In": 0.26}, "threshold_shift_V": -0.924, "largest_force_left_eV_per_angstrom": 0.104, "dopants": {"In": {"effective_coordination_number": 4.18, "oxygen_bond_angstrom": 2.089, "share_of_its_oxygens_on_Si": 0.61, "share_of_its_oxygens_on_Hf": 0.33}, "Ti": {"effective_coordination_number": 4.38, "oxygen_bond_angstrom": 1.888, "share_of_its_oxygens_on_Si": 0.22, "share_of_its_oxygens_on_Hf": 0.67}}, "Si_O_Si_bridges": 41, "oxygens_on_one_Si": 14, "O_O_bonds": 0}, "structure_from_the_learned_potentials": {"cell_angstrom": [10.5, 10.5, 29.0], "elements": "O Si O Si O O Si Si O Si O Si O O O O Si O O O O Si Si O O O Si O O O O O Si O O O O Si O O O O Si O O Si Si Si O O O Si O O Si O O O O O O Si Si O O O O O Si Si Si Si O Hf O O Hf O O O Hf Hf O O O Hf O Hf O Hf O O Hf O O O O Hf O O O O O Hf Hf O O Hf Hf O O Hf Hf O Hf O O Hf O O O O O O O O Hf O Hf O Hf O O O O O O Hf O O O Hf Hf Hf O O Ti O In O O Ti In O O O Ti In O O O O O In O Ti", "tags": "0011100001111100010101111001100101010111011010111111001101100000000000111122222221121211112122221211111121212222222221211112222111221212111121111111111111111111111111", "positions_angstrom": [[10.264, 2.8, 5.43], [2.263, 7.018, 6.974], [2.776, 4.151, 12.803], [8.471, 1.549, 10.519], [2.135, 7.713, 11.239], [3.798, 2.827, 8.219], [10.419, 5.594, 7.47], [8.931, 3.667, 5.939], [3.517, 6.931, 5.971], [2.687, 8.247, 12.683], [4.507, 1.129, 10.117], [3.907, 2.603, 9.818], [8.583, 2.141, 14.529], [5.884, 9.572, 10.974], [2.628, 7.058, 8.555], [5.298, 7.05, 7.795], [6.586, 6.3, 8.388], [1.555, 9.066, 13.61], [7.691, 7.498, 8.452], [6.536, 5.632, 9.866], [1.378, 5.684, 6.791], [0.445, 8.381, 14.787], [5.395, 9.399, 12.526], [8.775, 3.059, 9.906], [1.189, 10.359, 11.156], [4.754, 1.205, 6.278], [3.985, 2.627, 6.615], [7.113, 1.1, 9.852], [7.921, 7.396, 16.709], [5.816, 10.239, 8.249], [1.142, 0.468, 6.06], [3.737, 9.517, 12.436], [9.658, 3.0, 8.5], [5.878, 0.063, 13.527], [2.437, 2.69, 6.067], [8.146, 4.113, 12.696], [10.167, 6.987, 8.246], [5.294, 5.258, 10.831], [4.84, 3.767, 10.421], [6.023, 8.092, 13.274], [7.506, 3.908, 5.153], [9.629, 8.932, 9.894], [5.796, 0.2, 9.798], [3.308, 9.922, 7.37], [0.376, 3.681, 11.812], [5.055, 7.336, 6.208], [0.255, 10.111, 9.878], [9.092, 7.515, 9.347], [4.245, 6.435, 10.49], [8.359, 1.536, 12.098], [9.746, 0.9, 9.808], [1.909, 3.977, 11.474], [1.452, 8.335, 6.466], [1.031, 9.946, 8.467], [2.694, 6.64, 10.13], [2.496, 2.662, 10.63], [5.306, 8.948, 5.984], [1.949, 5.233, 10.406], [5.603, 5.332, 12.403], [5.923, 6.235, 5.342], [10.247, 4.506, 8.652], [1.723, 9.815, 7.045], [6.281, 4.722, 5.914], [6.855, 5.044, 7.403], [4.933, 3.802, 5.986], [8.547, 2.899, 7.322], [9.44, 5.187, 6.249], [0.447, 2.175, 7.915], [0.943, 2.064, 6.346], [4.836, 10.209, 6.943], [5.385, 1.448, 14.224], [7.795, 2.654, 13.176], [1.159, 2.138, 14.125], [0.442, 4.011, 18.007], [0.575, 6.33, 23.784], [0.57, 8.772, 23.846], [9.324, 2.384, 23.423], [2.32, 6.38, 21.825], [4.07, 6.329, 23.782], [2.322, 1.132, 21.841], [2.32, 7.626, 23.414], [2.849, 3.405, 14.728], [0.574, 9.231, 16.176], [9.321, 9.104, 22.032], [9.23, 0.165, 17.963], [5.823, 2.384, 23.423], [2.522, 10.466, 18.094], [0.641, 9.477, 18.137], [6.702, 6.173, 14.913], [2.447, 6.311, 19.663], [5.818, 6.384, 21.825], [1.042, 6.914, 15.019], [0.574, 4.967, 22.307], [2.321, 3.85, 22.026], [7.572, 8.772, 23.847], [0.572, 3.529, 23.842], [5.94, 1.558, 15.746], [9.321, 7.628, 23.416], [5.726, 9.606, 18.309], [0.514, 5.439, 20.032], [4.005, 5.209, 15.013], [7.263, 7.459, 19.325], [9.653, 8.21, 18.835], [9.091, 6.336, 19.601], [4.072, 10.219, 22.323], [0.599, 0.25, 19.983], [9.324, 6.38, 21.828], [9.303, 1.221, 19.722], [7.573, 10.22, 22.326], [5.823, 3.855, 22.028], [7.573, 1.087, 23.8], [2.322, 2.382, 23.424], [0.572, 10.219, 22.324], [9.325, 3.85, 22.024], [7.575, 4.966, 22.305], [0.575, 1.085, 23.8], [4.07, 8.77, 23.844], [7.807, 8.912, 17.987], [4.073, 1.084, 23.799], [3.737, 8.071, 16.79], [3.996, 5.1, 20.254], [1.249, 4.059, 15.845], [6.962, 1.732, 18.246], [5.823, 9.108, 22.036], [7.575, 3.529, 23.838], [5.822, 1.136, 21.841], [5.821, 7.626, 23.414], [4.276, 7.468, 19.421], [7.97, 1.447, 16.468], [4.043, 10.306, 20.229], [4.071, 4.966, 22.307], [2.321, 9.105, 22.033], [9.256, 5.36, 17.842], [9.323, 1.131, 21.842], [9.636, 3.014, 19.265], [7.57, 6.332, 23.778], [2.015, 5.504, 17.885], [2.614, 1.295, 19.604], [7.645, 9.974, 16.107], [9.884, 2.531, 16.672], [4.071, 3.527, 23.84], [5.811, 0.655, 19.629], [5.415, 3.124, 17.426], [5.781, 6.052, 19.649], [1.924, 8.143, 18.933], [5.568, 5.006, 18.01], [3.841, 8.908, 18.321], [9.011, 6.612, 10.653], [7.6, 8.267, 14.792], [9.502, 8.449, 14.102], [3.535, 7.189, 13.506], [10.256, 3.207, 15.049], [1.934, 0.703, 12.847], [4.501, 2.13, 19.083], [9.28, 4.806, 15.135], [3.791, 2.975, 16.395], [7.998, 5.338, 16.248], [2.654, 6.41, 16.116], [7.256, 3.681, 16.492], [7.569, 5.114, 20.233], [3.77, 1.612, 13.961], [6.185, 2.577, 13.364], [1.754, 2.836, 18.863], [9.308, 4.777, 11.214], [7.658, 10.481, 20.198], [5.158, 6.211, 13.898]]}, "structure_after_r2SCAN": {"cell_angstrom": [10.5, 10.5, 29.0], "elements": "O Si O Si O O Si Si O Si O Si O O O O Si O O O O Si Si O O O Si O O O O O Si O O O O Si O O O O Si O O Si Si Si O O O Si O O Si O O O O O O Si Si O O O O O Si Si Si Si O Hf O O Hf O O O Hf Hf O O O Hf O Hf O Hf O O Hf O O O O Hf O O O O O Hf Hf O O Hf Hf O O Hf Hf O Hf O O Hf O O O O O O O O Hf O Hf O Hf O O O O O O Hf O O O Hf Hf Hf O O Ti O In O O Ti In O O O Ti In O O O O O In O Ti", "tags": "0011100001111100010101111001100101010111011010111111001101100000000000111122222221121211112122221211111121212222222221211112222111221212111121111111111111111111111111", "positions_angstrom": [[10.264, 2.8, 5.43], [2.263, 7.018, 6.974], [2.84, 4.149, 12.67], [8.348, 1.511, 10.359], [2.053, 7.676, 11.161], [3.798, 2.827, 8.219], [10.419, 5.594, 7.47], [8.931, 3.667, 5.939], [3.517, 6.931, 5.971], [2.64, 8.198, 12.584], [4.323, 1.052, 10.084], [3.805, 2.565, 9.806], [8.584, 2.012, 14.3], [5.933, 9.642, 10.901], [2.628, 7.058, 8.555], [5.298, 7.05, 7.795], [6.586, 6.3, 8.388], [1.509, 9.084, 13.418], [7.691, 7.498, 8.452], [6.483, 5.598, 9.842], [1.378, 5.684, 6.791], [0.317, 8.362, 14.471], [5.356, 9.289, 12.385], [8.851, 3.024, 9.926], [0.976, 10.565, 11.051], [4.754, 1.205, 6.278], [3.985, 2.627, 6.615], [6.868, 1.38, 9.804], [7.934, 7.339, 16.401], [5.816, 10.239, 8.249], [1.142, 0.468, 6.06], [3.712, 9.415, 12.227], [9.658, 3.0, 8.5], [5.783, -0.178, 13.542], [2.437, 2.69, 6.067], [7.977, 3.908, 12.468], [10.167, 6.987, 8.246], [5.249, 5.173, 10.794], [4.78, 3.689, 10.401], [5.977, 7.928, 13.006], [7.506, 3.908, 5.153], [9.632, 8.875, 9.919], [5.707, 0.275, 9.764], [3.308, 9.922, 7.37], [0.348, 3.774, 11.95], [5.055, 7.336, 6.208], [0.13, 10.135, 9.783], [9.082, 7.489, 9.349], [4.18, 6.352, 10.508], [8.344, 1.309, 11.929], [9.452, 0.761, 9.472], [1.853, 3.984, 11.436], [1.452, 8.335, 6.466], [1.031, 9.946, 8.467], [2.646, 6.59, 10.1], [2.371, 2.657, 10.571], [5.306, 8.948, 5.984], [1.855, 5.205, 10.338], [5.586, 5.182, 12.351], [5.923, 6.235, 5.342], [10.247, 4.506, 8.652], [1.723, 9.815, 7.045], [6.281, 4.722, 5.914], [6.855, 5.044, 7.403], [4.933, 3.802, 5.986], [8.547, 2.899, 7.322], [9.44, 5.187, 6.249], [0.447, 2.175, 7.915], [0.943, 2.064, 6.346], [4.836, 10.209, 6.943], [5.326, 1.274, 14.101], [7.738, 2.44, 12.97], [1.162, 2.069, 13.944], [0.422, 3.963, 17.704], [0.512, 6.206, 23.392], [0.507, 8.648, 23.454], [9.261, 2.26, 23.031], [2.258, 6.256, 21.433], [4.007, 6.205, 23.39], [2.259, 1.008, 21.449], [2.258, 7.502, 23.022], [2.833, 3.321, 14.553], [0.467, 9.143, 15.884], [9.258, 8.98, 21.64], [9.224, 0.114, 17.614], [5.761, 2.26, 23.031], [2.458, 10.421, 17.711], [0.591, 9.408, 17.835], [6.658, 6.087, 14.728], [2.415, 6.252, 19.284], [5.755, 6.26, 21.433], [0.858, 6.863, 14.604], [0.511, 4.843, 21.915], [2.259, 3.726, 21.634], [7.51, 8.648, 23.455], [0.509, 3.405, 23.45], [5.902, 1.467, 15.599], [9.258, 7.504, 23.024], [5.665, 9.527, 17.929], [0.468, 5.338, 19.644], [3.975, 5.129, 14.865], [7.22, 7.376, 18.987], [9.614, 8.137, 18.523], [9.034, 6.258, 19.25], [4.009, 10.095, 21.931], [0.533, 0.196, 19.61], [9.262, 6.256, 21.436], [9.207, 1.171, 19.362], [7.51, 10.096, 21.934], [5.76, 3.731, 21.636], [7.51, 0.963, 23.408], [2.259, 2.258, 23.032], [0.509, 10.095, 21.932], [9.263, 3.726, 21.632], [7.512, 4.842, 21.913], [0.512, 0.961, 23.408], [4.007, 8.646, 23.452], [7.771, 8.85, 17.686], [4.01, 0.96, 23.407], [3.604, 8.056, 16.39], [3.953, 5.011, 19.854], [1.211, 4.069, 15.532], [7.026, 1.666, 18.034], [5.76, 8.984, 21.644], [7.512, 3.405, 23.446], [5.76, 1.012, 21.449], [5.758, 7.502, 23.022], [4.232, 7.369, 18.982], [8.01, 1.374, 16.219], [3.975, 10.195, 19.844], [4.009, 4.842, 21.915], [2.258, 8.981, 21.641], [9.218, 5.283, 17.495], [9.26, 1.007, 21.45], [9.629, 2.946, 18.944], [7.507, 6.208, 23.386], [1.949, 5.506, 17.508], [2.566, 1.215, 19.233], [7.615, 9.914, 15.828], [9.91, 2.491, 16.373], [4.008, 3.403, 23.448], [5.765, 0.529, 19.28], [5.437, 3.038, 17.156], [5.737, 5.979, 19.271], [1.895, 8.108, 18.624], [5.632, 4.945, 17.622], [3.772, 8.848, 17.932], [8.941, 6.582, 10.642], [7.549, 8.22, 14.518], [9.404, 8.503, 13.742], [3.44, 7.159, 13.472], [10.246, 3.169, 14.737], [1.968, 0.649, 12.696], [4.49, 2.028, 18.759], [9.222, 4.74, 14.784], [3.785, 2.886, 16.179], [7.966, 5.232, 15.962], [2.497, 6.41, 15.693], [7.282, 3.542, 16.195], [7.513, 5.014, 19.847], [3.728, 1.486, 13.784], [6.139, 2.302, 13.15], [1.757, 2.787, 18.507], [9.264, 4.776, 11.244], [7.608, 10.298, 19.809], [5.108, 6.126, 13.78]]}, "run_times": ["melt and quench of 2 cells with the learned potential PET-MAD, 64 runs (166 atoms): 2,006 to 6,057 s each on 4 vCPUs (AMD EPYC, Intel Xeon).", "r²SCAN relaxation, 127 runs (166 atoms): 87 to 971 s each on 16 vCPUs (AMD EPYC, Intel Xeon).", "HSE06 single point, 4 runs (166 atoms): 554 to 1,938 s each on 16 vCPUs (AMD EPYC, Intel Xeon)."]}